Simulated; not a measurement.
{"formula": "CuBSeS", "space_group": "Cc", "property": "Raman spectrum", "method": {"name": "harmonic modes at Γ, from force constants, Born charges and Raman tensors by perturbation theory in r²SCAN, with Placzek's formula for a powder's areas at 532 nm and 300 K, off resonance", "program": "The DFT code, with our own scripts for the modes, their symmetries and their areas", "known_error": "In our tests on 40 insulators, half of 110 measured Raman lines were met within 1.4%, and nine in ten within 7%; the line of largest area was the one that is measured strongest in 8 of 10 crystals (whose spectra we took from memory), and no efficiency was set against a measured one."}, "notes": ["Strongest means of largest area. Widths aren't calculated, and a narrow line may stand taller.", "Only a few kinds of bond are examined in naming a mode's motion, so it may also stretch others.", "Copper's filled 3d levels lie too high in r²SCAN, which often makes the gap far too narrow, so the electrons' response may be several times too large.", "Stability away from Γ wasn't calculated.", "The remaining notes are on the crystal's structure and ground state.", "r²SCAN puts Cu's and Ag's filled d levels too high, so such a compound's gap is typically 0.6 to 1.1 eV too narrow, and can close."], "caution": "Some of these results are doubtful; see the notes after them.", "structure": {"cell": {"a": 7.272, "b": 7.272, "c": 5.846, "beta": 127.08}, "sites": [["Cu", "4a", 0, 0.137, 0], ["B", "4a", 0.0228, 0.385, 0.5011], ["Se", "4a", 0.165, 0.1479, 0.7502], ["S", "4a", 0.1161, 0.4019, 0.2516]], "relaxed_in": "r²SCAN", "starting_structure": "a calculated one from the Open Quantum Materials Database"}, "values": {"lines_allowed_by_symmetry": 21, "strongest_line_cm-1": 316, "strongest_line_percent_of_area": 13, "strongest_line_efficiency_1e-9_per_cm_per_sr": 490, "total_efficiency_1e-9_per_cm_per_sr": 3700, "lines": [{"frequency_cm-1": 90, "symmetry": "A″", "area_percent_of_strongest": 4, "kinetic_energy_and_motion": "Cu 67%, Se 25%"}, {"frequency_cm-1": 91, "symmetry": "A′", "area_percent_of_strongest": 2, "kinetic_energy_and_motion": "Cu 71%, Se 18%"}, {"frequency_cm-1": 121, "symmetry": "A″", "area_percent_of_strongest": 45, "kinetic_energy_and_motion": "Cu 93%"}, {"frequency_cm-1": 146, "symmetry": "A′", "area_percent_of_strongest": 27, "kinetic_energy_and_motion": "Cu 58%, Se 33%"}, {"frequency_cm-1": 173, "symmetry": "A″", "area_percent_of_strongest": 9, "kinetic_energy_and_motion": "Cu 59%, Se 34%"}, {"frequency_cm-1": 182, "symmetry": "A′", "area_percent_of_strongest": 8, "kinetic_energy_and_motion": "Cu 64%, Se 19%"}, {"frequency_cm-1": 220, "symmetry": "A″", "area_percent_of_strongest": 19, "kinetic_energy_and_motion": "Se 74%, Cu 25%"}, {"frequency_cm-1": 222, "symmetry": "A′", "area_percent_of_strongest": 13, "kinetic_energy_and_motion": "Se 76%, Cu 22%"}, {"frequency_cm-1": 230, "symmetry": "A″", "area_percent_of_strongest": 22, "kinetic_energy_and_motion": "Se 85%"}, {"frequency_cm-1": 257, "symmetry": "A′", "area_percent_of_strongest": 60, "kinetic_energy_and_motion": "Se 43%, S 42%"}, {"frequency_cm-1": 315, "symmetry": "A″", "area_percent_of_strongest": 30, "kinetic_energy_and_motion": "S 74%, Se 18%"}, {"frequency_cm-1": 316, "symmetry": "A′", "area_percent_of_strongest": 100, "kinetic_energy_and_motion": "S 75%"}, {"frequency_cm-1": 337, "symmetry": "A′", "area_percent_of_strongest": 42, "kinetic_energy_and_motion": "S 86%"}, {"frequency_cm-1": 340, "symmetry": "A″", "area_percent_of_strongest": 30, "kinetic_energy_and_motion": "S 82%"}, {"frequency_cm-1": 376, "symmetry": "A″", "area_percent_of_strongest": 67, "kinetic_energy_and_motion": "S 86%"}, {"frequency_cm-1": 505, "symmetry": "A′", "area_percent_of_strongest": 37, "kinetic_energy_and_motion": "B 88%; stretches B–Se"}, {"frequency_cm-1": 540, "symmetry": "A″", "area_percent_of_strongest": 63, "kinetic_energy_and_motion": "B 88%; stretches B–Se and B–S"}, {"frequency_cm-1": 557, "symmetry": "A′", "area_percent_of_strongest": 72, "kinetic_energy_and_motion": "B 81%, S 19%; stretches B–S"}, {"frequency_cm-1": 591, "symmetry": "A″", "area_percent_of_strongest": 29, "kinetic_energy_and_motion": "B 96%; stretches B–Se"}, {"frequency_cm-1": 620, "symmetry": "A′", "area_percent_of_strongest": 54, "kinetic_energy_and_motion": "B 86%; stretches B–S and B–Se"}, {"frequency_cm-1": 630, "symmetry": "A″", "area_percent_of_strongest": 18, "kinetic_energy_and_motion": "B 87%; stretches B–S"}], "optical_modes_by_where_symmetry_allows_them": {"Raman and infrared": "10A′ + 11A″"}, "mean_electronic_permittivity": 8.36}, "ground_state": {"method": "r²SCAN", "program": "dft", "energy_above_hull_meV_per_atom": 35, "magnetic_order": "none"}, "notes_on_the_results": {"notes": ["The line at 557 cm⁻¹ is 72% as strong as the strongest, so the calculation's error could make them change places.", "A spectrum might not resolve the strongest and the line at 315.4 cm⁻¹. As one line, they would have an efficiency of 637 × 10⁻⁹ per cm and steradian, but only vibrations that symmetry makes equal count as one line here.", "In the vibration at 316 cm⁻¹, with the largest move of an atom taken as 0.1 Å, the first-order changes of length include +0.01 to +0.02 Å for B–S (1.95 Å long), 0.00 to +0.05 Å for B–Se (2.08 to 2.09 Å long) and −0.12 to +0.04 Å for Cu–S (2.26 Å long).", "With a least direct gap of only 1.65 eV in r²SCAN, the Raman strengths are rough, and in our test a gap of 1.2 eV gave ZnO the wrong strongest line. They grow fast as a gap narrows, so any error in the gap shows in them, and a laser of 2.33 eV that is near the real gap, or above it, gives other strengths, by resonance.", "Polar modes are given at their transverse frequencies, with only the Raman area that is scattered within about 15 cm⁻¹ of those. Their longitudinal and oblique waves scatter at other frequencies, up to 649 cm⁻¹, and are left out of the lines, the total and the shares."]}, "run_times": {"this_property": ["r²SCAN DFPT Γ-point phonons, permittivity and Born charges with their ground state (8 atoms, 120 k-points, further k-points of its own for the field's response): 44 s on 16 vCPUs (AMD EPYC).", "r²SCAN DFPT Raman tensors and χ⁽²⁾ with their ground state (8 atoms, 100 k-points, 7×7×7 k-mesh for the density and further k-points of its own for the field's response): 3.8 min on 16 vCPUs (AMD EPYC).", "Together these used 72 vCPU-minutes."]}}